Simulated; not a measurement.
{"material": "amorphous Si₇₄P₂₆ oxide", "nominal_atomic_percent": {"O": 68.05, "P": 8.31, "Si": 23.64}, "how_its_cells_were_made": "The learned potential PET-MAD-S 1.6 cooled 6 melts of about 98 atoms (starting temperature 4300 to 4500 K) at 95 to 99 K/ps, with its pressure corrected to DFT's, to 45% of their starting temperature, and then to 300 K in a few ps. VASP, in r²SCAN+rVV10 without spin, then relaxed each glass's atoms and volume at 0 K. Springs kept the hot anions from pairing. So fast a quench leaves more disorder than a real glass has, and the composition may really crystallise or unmix.", "cell": "Number 6 of 6. One cell's values scatter about the glass's.", "atoms_in_the_cell": {"O": 66, "P": 8, "Si": 23}, "structure": {"method": "A learned potential's quench, last relaxed in r²SCAN+rVV10 by our DFT code.", "cubic_cell_side_angstrom": 11.283, "positions_angstrom": {"O": [[7.1, 2.46, 9.29], [9.78, 1.08, 4.38], [3.79, 4.42, 4.62], [3.97, 6.91, 2.79], [5.3, 1.21, 10.69], [5.36, 8.72, 10.75], [3.26, 6.94, 5.32], [4.12, 0.4, 8.44], [3.5, 10.63, 10.77], [3.06, 0.1, 2.69], [5.54, 11.25, 3.84], [4.57, 2.82, 7.74], [6.39, 9.94, 5.95], [4.16, 2.6, 2.92], [3.78, 5.36, 0.72], [2.34, 8.09, 9.31], [10.4, 7.94, 3.96], [7.58, 7.27, 10.38], [7.47, 0.98, 5.39], [9.72, 5.79, 11.07], [2.65, 1.51, 6.78], [7.62, 5.73, 5.61], [1.05, 10.22, 1.48], [5.98, 6.69, 1.08], [10.53, 10.03, 5.54], [5.75, 7.37, 4.65], [7.87, 2.0, 2.92], [0.95, 1.55, 1.74], [8.8, 3.37, 4.99], [9.96, 5.03, 6.58], [5.05, 3.74, 10.43], [0.58, 5.8, 8.28], [6.68, 7.75, 7.06], [2.6, 4.89, 6.91], [0.61, 8.2, 11.18], [0.32, 2.03, 10.56], [6.0, 3.19, 4.67], [9.65, 1.94, 1.01], [5.0, 10.03, 1.65], [8.79, 4.27, 1.78], [7.09, 2.71, 0.57], [11.15, 9.02, 8.92], [1.9, 10.32, 6.92], [4.91, 0.78, 6.18], [8.11, 9.73, 7.85], [10.73, 7.55, 6.55], [0.33, 0.99, 6.25], [10.44, 6.29, 2.18], [1.07, 0.8, 8.59], [2.74, 1.83, 10.13], [0.79, 11.27, 3.87], [9.4, 6.61, 8.6], [1.09, 7.76, 2.48], [7.75, 3.77, 7.35], [8.43, 8.57, 5.56], [3.89, 9.22, 3.98], [1.3, 3.28, 8.6], [2.82, 5.05, 9.59], [3.02, 8.54, 0.85], [5.14, 6.29, 9.9], [5.13, 5.67, 6.58], [7.75, 4.8, 9.61], [0.0, 3.99, 1.03], [0.69, 5.92, 4.2], [5.48, 4.74, 2.78], [9.58, 3.13, 9.03]], "P": [[7.46, 9.07, 6.72], [0.07, 6.88, 3.3], [4.17, 1.49, 7.3], [0.98, 8.45, 9.67], [4.89, 3.57, 3.76], [1.36, 2.04, 9.47], [8.17, 3.49, 8.82], [1.52, 0.43, 7.06]], "Si": [[1.49, 0.18, 2.44], [10.51, 6.25, 7.48], [11.19, 2.38, 0.85], [1.88, 4.84, 8.32], [8.33, 2.72, 1.58], [4.2, 7.65, 4.2], [8.64, 6.16, 9.93], [1.47, 8.69, 1.22], [6.13, 2.59, 10.59], [10.06, 5.07, 1.19], [3.96, 0.68, 10.03], [10.94, 0.18, 4.97], [8.38, 1.92, 4.44], [4.18, 5.1, 10.45], [8.52, 4.48, 6.08], [4.8, 5.89, 1.87], [6.3, 6.58, 5.95], [10.06, 8.51, 5.46], [4.25, 9.46, 0.35], [6.03, 7.26, 10.84], [3.68, 5.44, 5.85], [6.12, 0.13, 5.32], [4.36, 10.49, 3.07]]}}, "density": {"method": "The volume that VASP's r²SCAN+rVV10 gave after the learned potential's quench.", "known_error": "It was 4% from the measured density (root mean square) in 45 oxide glasses and dense films.", "g_per_cm3": 2.25}, "thermal_conductivity": {"method": "Calculated by the harmonic theory of Allen and Feldman, in r²SCAN+rVV10 without spin, by our plane-wave PAW DFT code. That relaxed the cell's atoms again at its volume, to 0.003 eV/Å, and found its force constants by perturbation theory, at 500 eV and Γ. They were interpolated to 4×4×4 wavevectors, with the long-ranged forces of the Born charges. A mode's diffusivity sums its couplings to the others by the heat flux, and we gave that sum's delta function a Gaussian's standard deviation of 1.5 meV, which is four spacings of the lower half of the modes. The modes have Bose–Einstein statistics, and the structure is frozen at every temperature. Anharmonicity, the long free paths of sound waves, any electrons' heat and a film's interfaces are left out.", "known_error": "It usually reads low, and it failed its check on films. For about 55 bulk oxide glasses at room temperature, it gave a median 0.8 of the measured value, and 0.65 to 1.1 for eight in ten. About a quarter of those were measured as diffusivities, which we multiplied by our own heat capacities. For 19 oxide and nitride films the median was 0.8 too, but that range was 0.5 to 1.6, and it predicted the changes between one laboratory's films no better than assuming none. In–Zn and In–Ga–Zn oxides read 0.45 to 0.75, and no oxide of Hf or Zr could be checked. Other temperatures are nearly unchecked, and the cold values can be much lower still, as Si₃N₄'s was at 100 K.", "at_300_k_w_per_m_k": 0.843, "along_x_y_and_z_at_300_k_w_per_m_k": [0.839, 0.822, 0.867], "by_temperature_w_per_m_k": {"100 K": 0.432, "150 K": 0.59, "200 K": 0.701, "250 K": 0.782, "300 K": 0.843, "400 K": 0.927, "500 K": 0.979, "600 K": 1.01}}, "dielectric_response": {"method": "Perturbation theory in r²SCAN+rVV10 by our DFT code, on a shifted 2×2×2 mesh, with the ions' part from the harmonic modes at Γ. One soft mode can dominate that part in a cell.", "known_error": "These weren't themselves checked against measurements. In 356 oxide cells both constants were a median 2% above those of a method in VASP, whose static constant erred by about 25% against measured oxides. That one was 1.6 to 1.8 times too high for five of nine films with much La or Zr, and only 0.4 to 0.6 of the four highest measured constants, those of Nb₂O₅, SrTa₂O₆, LaLuO₃ and a bismuth borate.", "electronic_dielectric_constant": 2.17, "static_dielectric_constant": 4.29, "mean_born_charges_e": {"O": -1.54, "P": 3.22, "Si": 3.3}}, "run_times": ["r²SCAN+rVV10 relaxation, perturbation theory with a field and Allen–Feldman sums in our DFT code (97 atoms): 434 s on 16 vCPUs (AMD EPYC)."]}